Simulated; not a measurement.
{"formula": "ScRhGe", "space_group": "P-62m", "property": "phonon-limited electrical resistivity", "method": {"name": "An attempt at harmonic phonons and their coupling to the electrons by linear response in r²SCAN, without spin–orbit coupling", "program": "dft", "known_error": "In our tests, several metals that have been made had an imaginary phonon in PBEsol, and of the 48 that didn't, three had one in r²SCAN."}, "values": {"resistivity_300K_microohm_cm": null}, "structure": {"cell": {"a": 6.664, "c": 3.837}, "sites": [["Sc", "3f", 0.4194, 0, 0], ["Rh", "3g", 0.7563, 0, 0.5], ["Ge", "1a", 0, 0, 0], ["Ge", "2d", "1/3", "2/3", 0.5]], "relaxed_in": "r²SCAN", "starting_structure": "a calculated one from the Materials Project"}, "ground_state": {"method": "r²SCAN", "program": "dft", "energy_above_hull_meV_per_atom": 0, "magnetic_order": "none"}, "notes_on_the_results": {"notes": ["No value is given. In r²SCAN it has an imaginary harmonic phonon, of 5.5i meV at q = (0.5, 0, 0.5) in the reciprocal axes of the cell that is given. The crystal may distort, or be held by its atoms' own motion, or the functional may be wrong. In that phonon, Ge has 37% of the atoms' mean square displacement, Rh 33% and Sc 30%. That displacement is 67% in the plane of a and b and 33% along c. Of the mean square motion between Ge and its nearest neighbours (Rh and Sc), 1% is along the bonds and the rest across them. There were 2 runs, in which the phonons' mesh, the k-points and the Fermi surface's mesh stood for supercells of the following widths. At 11, 34 and 92 Å, a calculated phonon was imaginary, at 1.5i meV. At 13, 27 and 93 Å, a calculated phonon was imaginary, at 5.5i meV."]}, "run_times": {"this_property": ["r²SCAN single point, 2 runs (9 atoms): 6 s (96 k-points) and 19 s (832 k-points) on 4 vCPUs (AMD EPYC).", "r²SCAN relaxation (9 atoms, 360 k-points, 4 steps): 18 s on 4 vCPUs (AMD EPYC).", "r²SCAN DFPT electron–phonon coupling with its ground state, Boltzmann resistivity and Eliashberg equations, completed despite an imaginary phonon (9 atoms, 324 k-points, 12-point q-mesh, 6,144-point fine k- and q-mesh): 14 min on 60 vCPUs (Intel Xeon).", "r²SCAN DFPT electron–phonon coupling with its ground state, Boltzmann resistivity and Eliashberg equations, stopped early after an imaginary phonon (9 atoms, 128 k-points, 16-point q-mesh): 2.8 min on 60 vCPUs (Intel Xeon).", "Together these used 17 vCPU-hours."]}}